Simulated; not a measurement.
{"material": "Au₃Zn on Si(111)", "family": "metallic compounds on silicon and germanium", "design": {"semiconductor": "Si", "face": "(111)", "contact": "Au3Zn"}, "name": "Au₃Zn on Si(111)", "semiconductor": "Si", "semiconductor_face": "(111)", "contact": "Au3Zn", "contact_structure": "relaxed from COD 1510522", "contact_space_group": "Cmce", "spin": "none, so any magnetic order is left out", "terminating_element": null, "segregated_element": null, "method": "Periodic cells of alternating semiconductor and contact, each with two interfaces and its own orientation of the contact, which takes the strain. The learned potential PET-MAD chose each cell's endings and arrangement. Our DFT code then relaxed all but the semiconductor's middle in r²SCAN (PAW, 480 eV). A barrier joins r²SCAN's Fermi level to the bulk's HSE06 band edges through the electrostatic potential in that middle, with spin–orbit coupling in the valence edge. It and the interface energy are means of the cell's two interfaces. The interface energy is against the bulk semiconductor and the strained contact, whose strain energy is the learned potential's, at the chemical potentials given, which are in the middle of any range that is left free, and against the pure element for any added atoms. That with no reservoir has each cell at the potentials that favour it least, of those that the two crystals allow. A relaxation has settled once its forces are under 0.12 eV/Å and the next step promises under 0.03 eV, or once they are under 0.35 eV/Å and two steps have gained under 0.03 eV.", "check_against_measurements": {"summary": "This method failed its comparison with measurements on such contacts. Against published barriers of 12 compound contacts on Si and Ge, half of them sputtered nitrides and most with one reading, it was 0.30 eV off (root mean square). The difference between two contacts was 0.36 eV off, which is worse than the 0.26 eV of predicting none, and had the right sign in only 7 of 18 pairs that differ by 0.2 eV or more. Three of the nitrides, including the worst miss, had an amorphous layer at the interface, which the calculation lacks, but it fails without them too. SiGe and interface energies are unchecked. So these values are this method's, and aren't known to be a real contact's.", "properties": {}}, "notes": ["every interface is clean and at 0 K; the search lets the outer 3 to 4 Å of each crystal mix, which for a reactive metal can take up most or all of the contact, as that may be only 11 Å thick", "the search is short and can miss the lowest arrangement, and the barriers have no image lowering or band bending", "the k-mesh is shifted to leave out the zone's centre, so states at a band's very edge aren't sampled; a negative barrier means that the Fermi level lies in the band, and its size is rough", "VASP supplied the band edges' small steps from the k-mesh to the true extrema, and the spin–orbit shift"], "electron_barrier_eV": 0.79, "hole_barrier_eV": 0.33, "hse06_band_gap_eV": 1.12, "interface_energy_J_per_m2": 0.53, "interface_energy_with_no_reservoir_J_per_m2": 0.6, "values_are": "means over the cells", "cells_without_a_result": 0, "barrier_standard_error_eV": 0.1, "barrier_standard_error_is": "from the 0.14 eV by which such a contact's cells usually scatter", "chemical_potentials_against_the_elements_eV": {"Si": 0.0, "Au": -0.1, "Zn": -0.31}, "cells": [{"contact_face": "(201)", "contact_strains_percent": [5.7, -4.2], "area_angstrom2": 115.3, "formula": "Au66Si144Zn25", "electron_barrier_eV": 0.81, "hole_barrier_eV": 0.31, "interface_energy_J_per_m2": 0.51, "k_mesh": [4, 2, 1], "largest_force_eV_per_angstrom": 0.041, "relaxation_settled": true, "thickest_mixed_layer_angstrom": 0.0, "contact_atoms": 91, "contact_atoms_over_3.6_angstrom_from_the_semiconductors": 65, "structure_from_the_learned_potential": {"lattice_angstrom": [[-1.923, 9.993, 0.0], [-11.539, 0.0, 0.0], [-0.08, -4.954, 39.253]], "species": ["Zn", "Au", "Zn", "Au", "Au", "Au", "Au", "Au", "Au", "Zn", "Au", "Zn", "Au", "Au", "Au", "Au", "Zn", "Zn", "Zn", "Au", "Au", "Au", "Au", "Au", "Au", "Au", "Au", "Zn", "Au", "Si", "Si", "Si", "Si", "Si", "Si", "Si", "Si", "Si", "Si", "Si", "Si", "Si", "Si", "Si", "Si", "Si", "Si", "Si", "Si", "Si", "Si", "Si", "Si", "Si", "Si", "Si", "Si", "Si", "Si", "Si", "Si", "Si", "Si", "Si", "Si", "Si", "Si", "Si", "Si", "Si", "Si", "Si", "Si", "Si", "Si", "Si", "Si", "Si", "Si", "Si", "Si", "Si", "Si", "Si", "Si", "Si", "Si", "Si", "Si", "Si", "Si", "Si", "Si", "Si", "Si", "Si", "Si", "Si", "Si", "Si", "Si", "Si", "Si", "Si", "Si", "Si", "Si", "Si", "Si", "Si", "Si", "Si", "Si", "Si", "Si", "Si", "Si", "Si", "Si", "Si", "Si", "Si", "Si", "Si", "Si", "Si", "Si", "Si", "Si", "Si", "Si", "Si", "Si", "Si", "Si", "Si", "Si", "Si", "Si", "Si", "Si", "Si", "Si", "Si", "Si", "Si", "Si", "Si", "Si", "Si", "Si", "Si", "Si", "Si", "Si", "Si", "Si", "Si", "Si", "Si", "Si", "Si", "Si", "Si", "Si", "Si", "Si", "Si", "Si", "Si", "Si", "Si", "Si", "Au", "Zn", "Au", "Au", "Au", "Au", "Zn", "Zn", "Au", "Au", "Au", "Zn", "Au", "Zn", "Au", "Au", "Zn", "Au", "Zn", "Au", "Au", "Au", "Au", "Au", "Au", "Au", "Zn", "Au", "Zn", "Au", "Au", "Au", "Zn", "Zn", "Au", "Au", "Au", "Au", "Au", "Au", "Au", "Au", "Zn", "Zn", "Au", "Au", "Au", "Au", "Zn", "Zn", "Au", "Au", "Au", "Au", "Au", "Au", "Au", "Au", "Zn", "Zn", "Au", "Au"], "cartesian_positions_angstrom": [[-10.274, 2.721, -16.316], [-2.967, 9.58, -16.318], [-4.432, 2.493, -16.344], [-8.918, 9.383, -16.276], [-12.854, 7.368, -16.158], [-7.001, 7.294, -16.208], [-7.32, 2.255, -16.285], [-8.722, 4.934, -16.25], [-5.748, 4.749, -16.135], [-4.287, 7.157, -15.942], [-1.671, 2.279, -16.089], [-10.163, 7.133, -15.913], [-2.947, 4.894, -16.119], [-5.807, 9.896, -15.788], [-11.604, 4.864, -15.79], [-9.716, 0.306, -15.753], [-5.904, 1.022, -14.396], [-7.443, 4.185, -14.053], [-13.025, 8.952, -13.895], [-11.229, 1.925, -13.898], [-3.542, 1.959, -13.866], [-4.026, 8.769, -13.808], [-2.02, 6.169, -13.741], [-5.827, 6.172, -13.752], [-7.625, 8.545, -13.729], [-10.477, 8.667, -13.694], [-9.608, 5.676, -13.724], [-1.587, 3.676, -13.786], [-8.273, 1.789, -13.691], [-11.51, 2.226, -11.509], [-3.817, 2.232, -11.502], [-11.488, 8.84, -11.456], [-3.846, 8.865, -11.424], [-1.921, 5.593, -11.431], [-5.782, 5.611, -11.434], [-7.684, 8.874, -11.379], [-7.728, 2.214, -11.402], [-9.604, 5.569, -11.365], [-13.438, 9.993, -10.689], [-5.758, 3.349, -10.72], [-1.903, 3.339, -10.661], [-5.752, 10.017, -10.639], [-9.632, 3.341, -10.604], [-3.847, 6.663, -10.588], [-9.608, 9.99, -10.589], [-11.535, 6.653, -10.584], [-7.692, 6.672, -10.549], [-13.447, 9.993, -8.296], [-5.764, 3.331, -8.318], [-1.91, 3.338, -8.28], [-5.756, 10.002, -8.266], [-9.616, 3.33, -8.243], [-3.844, 6.663, -8.232], [-11.54, 6.668, -8.229], [-9.61, 9.999, -8.23], [-7.689, 6.665, -8.206], [-1.906, 1.115, -7.479], [-3.846, 4.434, -7.476], [-5.755, 1.12, -7.471], [-9.617, 1.11, -7.461], [-1.922, 7.783, -7.46], [-7.681, 4.433, -7.467], [-11.536, 4.444, -7.458], [-5.763, 7.784, -7.455], [-9.616, 7.777, -7.449], [-7.693, 4.442, -5.104], [-9.616, 7.773, -5.104], [-9.616, 1.11, -5.104], [-3.846, 4.442, -5.104], [-5.77, 7.773, -5.104], [-5.77, 1.11, -5.104], [-11.539, 4.442, -5.104], [-1.923, 7.773, -5.104], [-1.923, 1.11, -5.104], [-5.77, 5.552, -4.318], [-7.693, 8.883, -4.318], [-7.693, 2.221, -4.318], [-1.923, 5.552, -4.318], [-3.846, 8.883, -4.318], [-3.846, 2.221, -4.318], [-9.616, 5.552, -4.318], [-11.539, 8.883, -4.318], [-11.539, 2.221, -4.318], [-5.77, 5.552, -1.963], [-7.693, 8.883, -1.963], [-7.693, 2.221, -1.963], [-1.923, 5.552, -1.963], [-3.846, 8.883, -1.963], [-3.846, 2.221, -1.963], [-9.616, 5.552, -1.963], [-11.539, 8.883, -1.963], [-11.539, 2.221, -1.963], [-3.846, 6.662, -1.178], [-5.77, 9.993, -1.178], [-5.77, 3.331, -1.178], [-11.539, 6.662, -1.178], [-1.923, 9.993, -1.178], [-1.923, 3.331, -1.178], [-7.693, 6.662, -1.178], [-9.616, 9.993, -1.178], [-9.616, 3.331, -1.178], [-3.846, 6.662, 1.178], [-5.77, 9.993, 1.178], [-5.77, 3.331, 1.178], [-11.539, 6.662, 1.178], [-1.923, 9.993, 1.178], [-1.923, 3.331, 1.178], [-7.693, 6.662, 1.178], [-9.616, 9.993, 1.178], [-9.616, 3.331, 1.178], [-1.923, 7.773, 1.963], [-1.923, 1.11, 1.963], [-3.846, 4.442, 1.963], [-9.616, 7.773, 1.963], [-9.616, 1.11, 1.963], [-11.539, 4.442, 1.963], [-5.77, 7.773, 1.963], [-5.77, 1.11, 1.963], [-7.693, 4.442, 1.963], [-1.923, 7.773, 4.318], [-1.923, 1.11, 4.318], [-3.846, 4.442, 4.318], [-9.616, 7.773, 4.318], [-9.616, 1.11, 4.318], [-11.539, 4.442, 4.318], [-5.77, 7.773, 4.318], [-5.77, 1.11, 4.318], [-7.693, 4.442, 4.318], [-11.539, 8.883, 5.104], [-11.539, 2.221, 5.104], [-1.923, 5.552, 5.104], [-7.693, 8.883, 5.104], [-7.693, 2.221, 5.104], [-9.616, 5.552, 5.104], [-3.846, 8.883, 5.104], [-3.846, 2.221, 5.104], [-5.77, 5.552, 5.104], [-11.549, 2.214, 7.446], [-3.865, 2.214, 7.45], [-3.854, 8.88, 7.45], [-7.698, 2.213, 7.457], [-1.916, 5.564, 7.461], [-9.63, 5.557, 7.466], [-5.784, 5.552, 7.473], [-7.697, 8.872, 7.469], [-11.537, 8.874, 7.475], [-1.938, 3.33, 8.195], [-9.627, 3.33, 8.214], [-3.844, 6.663, 8.236], [-13.471, 9.987, 8.229], [-5.782, 3.325, 8.255], [-5.774, 9.989, 8.244], [-7.688, -0.004, 8.272], [-7.715, 6.655, 8.291], [-11.54, 6.663, 8.315], [-1.941, 3.335, 10.535], [-9.636, 3.341, 10.56], [-3.836, 6.666, 10.594], [-11.542, 0.016, 10.586], [-5.785, 3.327, 10.619], [-5.772, 9.966, 10.609], [-7.682, -0.0, 10.648], [-7.73, 6.642, 10.678], [-11.547, 6.663, 10.73], [-3.858, 4.445, 11.368], [-5.765, 7.742, 11.395], [-9.629, 1.133, 11.376], [-1.94, 1.132, 11.391], [-11.568, 4.382, 11.418], [-7.724, 4.392, 11.447], [-1.955, 7.822, 11.483], [-5.736, 1.118, 11.468], [-9.622, 7.815, 11.578], [-11.452, 7.998, 13.498], [-2.658, 2.499, 13.475], [-8.066, 3.668, 13.709], [-3.932, 4.693, 13.733], [-11.64, 3.679, 13.719], [-5.574, 7.98, 13.75], [-0.884, 0.684, 13.686], [-7.258, 1.106, 13.754], [-4.746, 0.888, 13.731], [-9.874, 1.2, 13.771], [-2.73, 8.041, 13.837], [-7.118, 5.975, 13.949], [-8.738, 8.089, 13.927], [-1.383, 5.832, 14.11], [-4.617, 9.957, 15.53], [-10.321, 9.834, 15.781], [-4.375, 2.736, 15.744], [-5.642, 5.036, 16.01], [-10.03, 2.829, 15.903], [-1.562, 2.626, 15.974], [-8.55, 5.053, 16.142], [-11.384, 5.09, 16.169], [-12.504, 7.78, 16.157], [-6.997, 7.654, 16.169], [-7.233, 2.568, 16.166], [-2.788, 5.14, 16.236], [-4.119, 7.418, 16.129], [-11.316, 0.487, 16.177], [-9.794, 7.34, 16.287], [-5.538, 0.374, 16.384], [-9.166, 1.449, 18.081], [-3.339, 1.571, 17.979], [-1.28, 4.411, 18.399], [-6.998, 4.356, 18.381], [-9.326, 9.254, 18.347], [-3.622, 9.311, 18.168], [-8.325, 6.588, 18.537], [-2.553, 6.756, 18.5], [-11.21, 6.707, 18.522], [-5.434, 6.746, 18.419], [-10.06, 4.069, 18.542], [-4.275, 4.152, 18.481], [-12.417, 9.153, 18.503], [-6.466, 9.171, 18.525], [-0.501, 1.897, 18.67], [-6.211, 1.889, 18.767], [-8.251, 3.074, 20.475], [-2.444, 3.142, 20.433], [-9.795, 5.817, 20.726], [-4.015, 5.856, 20.704], [-10.254, 0.919, 20.701], [-4.301, 0.895, 20.666], [-10.856, 8.336, 20.705], [-5.032, 8.289, 20.736], [-7.902, 8.37, 20.683], [-2.228, 8.448, 20.783], [-1.269, 5.78, 20.912], [-7.03, 5.669, 20.943], [-7.347, 0.63, 20.83], [-1.541, 0.717, 20.918], [-11.146, 3.53, 21.166], [-5.274, 3.493, 21.063]]}, "structure_relaxed_in_r2scan": {"lattice_angstrom": [[-1.923, 9.993, 0.0], [-11.539, 0.0, 0.0], [-0.057, -4.974, 39.166]], "species": ["Zn", "Au", "Zn", "Au", "Au", "Au", "Au", "Au", "Au", "Zn", "Au", "Zn", "Au", "Au", "Au", "Au", "Zn", "Zn", "Zn", "Au", "Au", "Au", "Au", "Au", "Au", "Au", "Au", "Zn", "Au", "Si", "Si", "Si", "Si", "Si", "Si", "Si", "Si", "Si", "Si", "Si", "Si", "Si", "Si", "Si", "Si", "Si", "Si", "Si", "Si", "Si", "Si", "Si", "Si", "Si", "Si", "Si", "Si", "Si", "Si", "Si", "Si", "Si", "Si", "Si", "Si", "Si", "Si", "Si", "Si", "Si", "Si", "Si", "Si", "Si", "Si", "Si", "Si", "Si", "Si", "Si", "Si", "Si", "Si", "Si", "Si", "Si", "Si", "Si", "Si", "Si", "Si", "Si", "Si", "Si", "Si", "Si", "Si", "Si", "Si", "Si", "Si", "Si", "Si", "Si", "Si", "Si", "Si", "Si", "Si", "Si", "Si", "Si", "Si", "Si", "Si", "Si", "Si", "Si", "Si", "Si", "Si", "Si", "Si", "Si", "Si", "Si", "Si", "Si", "Si", "Si", "Si", "Si", "Si", "Si", "Si", "Si", "Si", "Si", "Si", "Si", "Si", "Si", "Si", "Si", "Si", "Si", "Si", "Si", "Si", "Si", "Si", "Si", "Si", "Si", "Si", "Si", "Si", "Si", "Si", "Si", "Si", "Si", "Si", "Si", "Si", "Si", "Si", "Si", "Si", "Si", "Si", "Si", "Si", "Au", "Zn", "Au", "Au", "Au", "Au", "Zn", "Zn", "Au", "Au", "Au", "Zn", "Au", "Zn", "Au", "Au", "Zn", "Au", "Zn", "Au", "Au", "Au", "Au", "Au", "Au", "Au", "Zn", "Au", "Zn", "Au", "Au", "Au", "Zn", "Zn", "Au", "Au", "Au", "Au", "Au", "Au", "Au", "Au", "Zn", "Zn", "Au", "Au", "Au", "Au", "Zn", "Zn", "Au", "Au", "Au", "Au", "Au", "Au", "Au", "Au", "Zn", "Zn", "Au", "Au"], "cartesian_positions_angstrom": [[-10.152, 2.736, -16.213], [-3.041, 9.584, -16.342], [-4.403, 2.488, -16.328], [-8.991, 9.353, -16.185], [-12.941, 7.37, -16.115], [-7.008, 7.296, -16.201], [-7.31, 2.23, -16.3], [-8.713, 4.98, -16.206], [-5.798, 4.701, -16.014], [-4.304, 7.153, -15.915], [-1.669, 2.31, -16.044], [-10.241, 7.109, -15.824], [-2.992, 4.874, -16.046], [-5.852, 9.878, -15.712], [-11.63, 4.826, -15.715], [-9.778, 0.286, -15.663], [-5.912, 1.092, -14.336], [-7.462, 4.288, -13.933], [-13.016, 8.878, -13.804], [-11.236, 1.889, -13.865], [-3.505, 1.934, -13.848], [-4.022, 8.792, -13.8], [-1.999, 6.143, -13.705], [-5.858, 6.292, -13.718], [-7.639, 8.582, -13.72], [-10.459, 8.692, -13.625], [-9.731, 5.56, -13.689], [-1.572, 3.651, -13.668], [-8.29, 1.861, -13.685], [-11.504, 2.21, -11.478], [-3.813, 2.22, -11.494], [-11.484, 8.833, -11.397], [-3.844, 8.86, -11.416], [-1.922, 5.583, -11.393], [-5.793, 5.608, -11.423], [-7.686, 8.869, -11.361], [-7.72, 2.219, -11.387], [-9.606, 5.558, -11.338], [-13.445, 9.979, -10.673], [-5.752, 3.346, -10.727], [-1.904, 3.324, -10.65], [-5.751, 10.007, -10.639], [-9.627, 3.336, -10.591], [-3.854, 6.656, -10.594], [-9.6, 9.996, -10.58], [-11.533, 6.643, -10.567], [-7.7, 6.667, -10.546], [-13.449, 9.99, -8.285], [-5.765, 3.335, -8.322], [-1.911, 3.336, -8.27], [-5.764, 9.998, -8.267], [-9.619, 3.328, -8.237], [-3.852, 6.659, -8.239], [-11.542, 6.665, -8.22], [-9.609, 10.004, -8.224], [-7.693, 6.661, -8.206], [-1.912, 1.111, -7.483], [-3.849, 4.433, -7.478], [-5.757, 1.126, -7.474], [-9.619, 1.109, -7.459], [-1.929, 7.778, -7.463], [-7.683, 4.43, -7.468], [-11.538, 4.442, -7.455], [-5.768, 7.781, -7.457], [-9.617, 7.779, -7.451], [-7.693, 4.442, -5.104], [-9.616, 7.773, -5.104], [-9.616, 1.11, -5.104], [-3.846, 4.442, -5.104], [-5.77, 7.773, -5.104], [-5.77, 1.11, -5.104], [-11.539, 4.442, -5.104], [-1.923, 7.773, -5.104], [-1.923, 1.11, -5.104], [-5.77, 5.552, -4.318], [-7.693, 8.883, -4.318], [-7.693, 2.221, -4.318], [-1.923, 5.552, -4.318], [-3.846, 8.883, -4.318], [-3.846, 2.221, -4.318], [-9.616, 5.552, -4.318], [-11.539, 8.883, -4.318], [-11.539, 2.221, -4.318], [-5.77, 5.552, -1.963], [-7.693, 8.883, -1.963], [-7.693, 2.221, -1.963], [-1.923, 5.552, -1.963], [-3.846, 8.883, -1.963], [-3.846, 2.221, -1.963], [-9.616, 5.552, -1.963], [-11.539, 8.883, -1.963], [-11.539, 2.221, -1.963], [-3.846, 6.662, -1.178], [-5.77, 9.993, -1.178], [-5.77, 3.331, -1.178], [-11.539, 6.662, -1.178], [-1.923, 9.993, -1.178], [-1.923, 3.331, -1.178], [-7.693, 6.662, -1.178], [-9.616, 9.993, -1.178], [-9.616, 3.331, -1.178], [-3.846, 6.662, 1.178], [-5.77, 9.993, 1.178], [-5.77, 3.331, 1.178], [-11.539, 6.662, 1.178], [-1.923, 9.993, 1.178], [-1.923, 3.331, 1.178], [-7.693, 6.662, 1.178], [-9.616, 9.993, 1.178], [-9.616, 3.331, 1.178], [-1.923, 7.773, 1.963], [-1.923, 1.11, 1.963], [-3.846, 4.442, 1.963], [-9.616, 7.773, 1.963], [-9.616, 1.11, 1.963], [-11.539, 4.442, 1.963], [-5.77, 7.773, 1.963], [-5.77, 1.11, 1.963], [-7.693, 4.442, 1.963], [-1.923, 7.773, 4.318], [-1.923, 1.11, 4.318], [-3.846, 4.442, 4.318], [-9.616, 7.773, 4.318], [-9.616, 1.11, 4.318], [-11.539, 4.442, 4.318], [-5.77, 7.773, 4.318], [-5.77, 1.11, 4.318], [-7.693, 4.442, 4.318], [-11.539, 8.883, 5.104], [-11.539, 2.221, 5.104], [-1.923, 5.552, 5.104], [-7.693, 8.883, 5.104], [-7.693, 2.221, 5.104], [-9.616, 5.552, 5.104], [-3.846, 8.883, 5.104], [-3.846, 2.221, 5.104], [-5.77, 5.552, 5.104], [-11.538, 2.216, 7.448], [-3.86, 2.213, 7.456], [-3.843, 8.876, 7.454], [-7.69, 2.214, 7.466], [-1.905, 5.565, 7.463], [-9.617, 5.561, 7.47], [-5.766, 5.552, 7.478], [-7.688, 8.871, 7.475], [-11.525, 8.872, 7.48], [-1.931, 3.331, 8.188], [-9.62, 3.334, 8.219], [-3.827, 6.662, 8.251], [-13.461, 9.986, 8.225], [-5.773, 3.328, 8.263], [-5.76, 9.985, 8.247], [-7.679, -0.004, 8.277], [-7.695, 6.652, 8.287], [-11.529, 6.66, 8.316], [-1.922, 3.348, 10.522], [-9.629, 3.348, 10.566], [-3.813, 6.675, 10.616], [-11.515, 0.024, 10.579], [-5.77, 3.331, 10.628], [-5.751, 9.963, 10.613], [-7.675, -0.007, 10.653], [-7.704, 6.658, 10.668], [-11.525, 6.667, 10.732], [-3.834, 4.443, 11.358], [-5.745, 7.744, 11.416], [-9.611, 1.141, 11.384], [-1.916, 1.144, 11.366], [-11.56, 4.392, 11.424], [-7.714, 4.406, 11.424], [-1.92, 7.836, 11.484], [-5.725, 1.115, 11.433], [-9.595, 7.804, 11.567], [-11.573, 8.154, 13.52], [-2.637, 2.457, 13.477], [-8.122, 3.703, 13.685], [-3.914, 4.658, 13.721], [-11.603, 3.648, 13.713], [-5.61, 7.999, 13.784], [-0.834, 0.676, 13.644], [-7.275, 1.189, 13.711], [-4.795, 0.834, 13.691], [-9.869, 1.221, 13.777], [-2.792, 8.027, 13.841], [-7.145, 5.999, 13.866], [-8.85, 8.011, 13.919], [-1.338, 5.829, 14.0], [-4.612, 10.06, 15.412], [-10.26, 9.835, 15.72], [-4.398, 2.764, 15.703], [-5.635, 5.087, 15.93], [-10.017, 2.88, 15.884], [-1.603, 2.681, 15.978], [-8.559, 5.09, 16.11], [-11.42, 5.116, 16.149], [-12.532, 7.806, 16.205], [-7.142, 7.66, 16.165], [-7.212, 2.598, 16.126], [-2.774, 5.277, 16.158], [-4.232, 7.494, 16.113], [-11.293, 0.535, 16.168], [-9.87, 7.343, 16.348], [-5.505, 0.414, 16.38], [-9.156, 1.441, 17.987], [-3.356, 1.571, 17.966], [-1.332, 4.38, 18.336], [-6.963, 4.362, 18.33], [-9.293, 9.241, 18.322], [-3.618, 9.307, 18.045], [-8.413, 6.515, 18.574], [-2.616, 6.753, 18.525], [-11.298, 6.643, 18.568], [-5.509, 6.731, 18.367], [-10.098, 4.025, 18.526], [-4.232, 4.177, 18.412], [-12.44, 9.177, 18.513], [-6.426, 9.178, 18.468], [-0.522, 1.873, 18.665], [-6.235, 1.902, 18.738], [-8.231, 3.086, 20.43], [-2.436, 3.081, 20.373], [-9.851, 5.763, 20.712], [-4.058, 5.877, 20.664], [-10.231, 0.916, 20.63], [-4.336, 0.885, 20.65], [-10.809, 8.367, 20.639], [-4.952, 8.349, 20.635], [-7.824, 8.379, 20.635], [-2.153, 8.414, 20.828], [-1.287, 5.73, 20.883], [-7.036, 5.657, 20.93], [-7.331, 0.627, 20.78], [-1.527, 0.677, 20.928], [-11.151, 3.49, 21.175], [-5.246, 3.514, 21.007]]}}, {"contact_face": "(201)", "contact_strains_percent": [5.7, -4.2], "area_angstrom2": 115.3, "formula": "Au68Si144Zn26", "electron_barrier_eV": 0.77, "hole_barrier_eV": 0.34, "interface_energy_J_per_m2": 0.55, "k_mesh": [4, 2, 1], "largest_force_eV_per_angstrom": 0.05, "relaxation_settled": true, "thickest_mixed_layer_angstrom": 0.0, "contact_atoms": 94, "contact_atoms_over_3.6_angstrom_from_the_semiconductors": 64, "structure_from_the_learned_potential": {"lattice_angstrom": [[-1.923, 9.993, 0.0], [-11.539, 0.0, 0.0], [1.048, -3.375, 39.331]], "species": ["Au", "Zn", "Au", "Zn", "Au", "Au", "Au", "Au", "Au", "Au", "Au", "Zn", "Au", "Zn", "Au", "Au", "Zn", "Au", "Zn", "Au", "Au", "Au", "Au", "Au", "Zn", "Au", "Zn", "Au", "Au", "Au", "Si", "Si", "Si", "Si", "Si", "Si", "Si", "Si", "Si", "Si", "Si", "Si", "Si", "Si", "Si", "Si", "Si", "Si", "Si", "Si", "Si", "Si", "Si", "Si", "Si", "Si", "Si", "Si", "Si", "Si", "Si", "Si", "Si", "Si", "Si", "Si", "Si", "Si", "Si", "Si", "Si", "Si", "Si", "Si", "Si", "Si", "Si", "Si", "Si", "Si", "Si", "Si", "Si", "Si", "Si", "Si", "Si", "Si", "Si", "Si", "Si", "Si", "Si", "Si", "Si", "Si", "Si", "Si", "Si", "Si", "Si", "Si", "Si", "Si", "Si", "Si", "Si", "Si", "Si", "Si", "Si", "Si", "Si", "Si", "Si", "Si", "Si", "Si", "Si", "Si", "Si", "Si", "Si", "Si", "Si", "Si", "Si", "Si", "Si", "Si", "Si", "Si", "Si", "Si", "Si", "Si", "Si", "Si", "Si", "Si", "Si", "Si", "Si", "Si", "Si", "Si", "Si", "Si", "Si", "Si", "Si", "Si", "Si", "Si", "Si", "Si", "Si", "Si", "Si", "Si", "Si", "Si", "Si", "Si", "Si", "Si", "Si", "Si", "Si", "Si", "Si", "Si", "Si", "Si", "Au", "Au", "Au", "Au", "Au", "Au", "Au", "Zn", "Au", "Au", "Zn", "Zn", "Zn", "Zn", "Zn", "Au", "Au", "Au", "Au", "Au", "Au", "Au", "Zn", "Au", "Au", "Zn", "Zn", "Au", "Au", "Zn", "Au", "Au", "Au", "Au", "Zn", "Zn", "Au", "Au", "Au", "Au", "Au", "Au", "Au", "Au", "Zn", "Zn", "Au", "Au", "Au", "Au", "Zn", "Zn", "Au", "Au", "Au", "Au", "Au", "Au", "Au", "Au", "Zn", "Zn", "Au", "Au"], "cartesian_positions_angstrom": [[-0.809, 2.047, -16.384], [-4.88, 8.958, -16.263], [-6.427, 2.242, -16.263], [-10.638, 9.296, -16.205], [-2.499, 4.198, -16.154], [-9.435, 6.942, -16.12], [-8.2, 4.391, -16.075], [-12.283, 6.784, -16.119], [-1.971, 9.429, -16.093], [-7.887, 9.515, -16.093], [-6.525, 6.87, -16.047], [-11.073, 4.456, -15.877], [-3.639, 6.71, -15.951], [-5.138, 4.5, -15.832], [-9.466, 1.732, -15.744], [-3.576, 1.335, -15.649], [-2.054, 7.74, -13.979], [-3.942, 9.47, -13.844], [-7.962, 7.563, -13.873], [-7.383, 1.084, -13.802], [-11.425, 2.742, -13.799], [-6.487, 5.294, -13.744], [-1.408, 5.291, -13.775], [-10.664, 8.133, -13.756], [-2.462, 2.844, -13.732], [-9.684, 5.525, -13.713], [-8.645, 3.251, -13.637], [-5.009, 2.785, -13.665], [-6.768, 9.785, -13.53], [-10.494, 0.168, -13.511], [-3.836, 8.926, -11.493], [-5.82, 5.515, -11.462], [-7.658, 2.166, -11.47], [-3.86, 2.258, -11.459], [-11.475, 8.871, -11.469], [-1.893, 5.547, -11.45], [-11.511, 2.239, -11.421], [-7.65, 8.895, -11.423], [-9.62, 5.532, -11.325], [-3.864, 6.664, -10.75], [-13.436, 9.99, -10.655], [-3.812, 0.03, -10.62], [-1.917, 3.34, -10.61], [-5.778, 3.326, -10.602], [-7.681, 6.665, -10.599], [-9.585, 9.974, -10.606], [-9.578, 3.296, -10.585], [-11.549, 6.659, -10.587], [-3.856, 6.668, -8.335], [-13.446, 9.987, -8.269], [-5.753, 10.011, -8.247], [-1.927, 3.328, -8.245], [-5.77, 3.326, -8.237], [-9.604, 9.99, -8.241], [-7.688, 6.676, -8.236], [-9.601, 3.315, -8.228], [-11.541, 6.671, -8.23], [-3.848, 4.457, -7.476], [-1.94, 7.767, -7.473], [-5.756, 7.782, -7.472], [-11.535, 4.438, -7.467], [-1.902, 1.11, -7.462], [-7.687, 4.446, -7.458], [-5.76, 1.108, -7.454], [-9.608, 1.096, -7.454], [-9.614, 7.775, -7.45], [-7.693, 4.442, -5.104], [-9.616, 7.773, -5.104], [-9.616, 1.11, -5.104], [-3.846, 4.442, -5.104], [-5.77, 7.773, -5.104], [-5.77, 1.11, -5.104], [-11.539, 4.442, -5.104], [-1.923, 7.773, -5.104], [-1.923, 1.11, -5.104], [-5.77, 5.552, -4.318], [-7.693, 8.883, -4.318], [-7.693, 2.221, -4.318], [-1.923, 5.552, -4.318], [-3.846, 8.883, -4.318], [-3.846, 2.221, -4.318], [-9.616, 5.552, -4.318], [-11.539, 8.883, -4.318], [-11.539, 2.221, -4.318], [-5.77, 5.552, -1.963], [-7.693, 8.883, -1.963], [-7.693, 2.221, -1.963], [-1.923, 5.552, -1.963], [-3.846, 8.883, -1.963], [-3.846, 2.221, -1.963], [-9.616, 5.552, -1.963], [-11.539, 8.883, -1.963], [-11.539, 2.221, -1.963], [-3.846, 6.662, -1.178], [-5.77, 9.993, -1.178], [-5.77, 3.331, -1.178], [-11.539, 6.662, -1.178], [-1.923, 9.993, -1.178], [-1.923, 3.331, -1.178], [-7.693, 6.662, -1.178], [-9.616, 9.993, -1.178], [-9.616, 3.331, -1.178], [-3.846, 6.662, 1.178], [-5.77, 9.993, 1.178], [-5.77, 3.331, 1.178], [-11.539, 6.662, 1.178], [-1.923, 9.993, 1.178], [-1.923, 3.331, 1.178], [-7.693, 6.662, 1.178], [-9.616, 9.993, 1.178], [-9.616, 3.331, 1.178], [-1.923, 7.773, 1.963], [-1.923, 1.11, 1.963], [-3.846, 4.442, 1.963], [-9.616, 7.773, 1.963], [-9.616, 1.11, 1.963], [-11.539, 4.442, 1.963], [-5.77, 7.773, 1.963], [-5.77, 1.11, 1.963], [-7.693, 4.442, 1.963], [-1.923, 7.773, 4.318], [-1.923, 1.11, 4.318], [-3.846, 4.442, 4.318], [-9.616, 7.773, 4.318], [-9.616, 1.11, 4.318], [-11.539, 4.442, 4.318], [-5.77, 7.773, 4.318], [-5.77, 1.11, 4.318], [-7.693, 4.442, 4.318], [-11.539, 8.883, 5.104], [-11.539, 2.221, 5.104], [-1.923, 5.552, 5.104], [-7.693, 8.883, 5.104], [-7.693, 2.221, 5.104], [-9.616, 5.552, 5.104], [-3.846, 8.883, 5.104], [-3.846, 2.221, 5.104], [-5.77, 5.552, 5.104], [-7.699, 2.225, 7.448], [-11.55, 8.888, 7.452], [-9.619, 5.542, 7.449], [-7.701, 8.882, 7.457], [-3.844, 8.883, 7.455], [-5.778, 5.548, 7.471], [-3.841, 2.228, 7.471], [-1.925, 5.531, 7.47], [-11.556, 2.219, 7.478], [-11.539, 6.661, 8.206], [-7.706, 0.009, 8.221], [-3.847, 0.001, 8.223], [-3.842, 6.662, 8.237], [-7.712, 6.662, 8.244], [-9.621, 3.321, 8.244], [-5.778, 3.319, 8.258], [-13.467, 9.991, 8.273], [-1.929, 3.322, 8.342], [-11.53, 6.663, 10.551], [-5.783, 9.976, 10.576], [-7.702, 0.021, 10.583], [-3.843, 6.665, 10.595], [-7.726, 6.66, 10.609], [-9.609, 3.328, 10.61], [-5.793, 3.31, 10.626], [-13.461, 9.974, 10.647], [-1.93, 3.327, 10.766], [-5.792, 7.753, 11.367], [-1.891, 7.734, 11.41], [-9.659, 7.809, 11.417], [-5.77, 1.07, 11.422], [-3.915, 4.468, 11.432], [-11.489, 4.482, 11.429], [-7.701, 4.447, 11.434], [-9.626, 1.117, 11.464], [-1.946, 1.032, 11.499], [-10.291, 9.262, 13.424], [-10.776, 4.848, 13.691], [-12.622, 7.364, 13.687], [-4.725, 4.864, 13.671], [-6.135, 7.637, 13.722], [-2.573, 0.244, 13.803], [-5.588, 0.436, 13.775], [-8.986, 7.084, 13.841], [-7.74, 4.75, 13.831], [-9.909, 1.691, 13.852], [-0.954, 2.293, 13.803], [-3.583, 7.25, 14.096], [-1.965, 9.725, 14.145], [-7.365, 2.214, 14.07], [-3.907, 2.49, 14.178], [-1.984, 4.6, 14.402], [-5.814, 3.425, 15.892], [-10.571, 8.242, 16.063], [-11.431, 3.295, 16.01], [-7.696, 8.26, 15.978], [-9.397, 5.617, 16.054], [-4.792, 8.373, 16.189], [-4.24, 0.597, 16.163], [-3.777, 5.663, 16.313], [-1.866, 8.252, 16.338], [-9.871, 0.57, 16.29], [-6.507, 5.944, 16.103], [-7.016, 0.701, 16.355], [-1.214, 0.763, 16.436], [-12.138, 5.927, 16.245], [-8.669, 2.949, 16.37], [-2.938, 2.956, 16.626], [-10.933, 1.813, 18.397], [-5.159, 1.911, 18.314], [-9.166, 8.979, 18.442], [-3.501, 8.904, 18.515], [-1.006, 4.067, 18.501], [-6.863, 4.11, 18.44], [-2.163, 6.608, 18.578], [-7.951, 6.696, 18.416], [-10.785, 6.57, 18.487], [-5.12, 6.648, 18.564], [-11.88, 9.171, 18.656], [-6.291, 9.231, 18.607], [-9.612, 4.202, 18.613], [-3.873, 4.268, 18.751], [-8.073, 1.489, 18.9], [-2.35, 1.434, 18.999], [-0.347, 0.145, 20.548], [-6.119, 0.282, 20.632], [-12.25, 7.474, 20.764], [-6.548, 7.491, 20.795], [-9.832, 2.524, 20.888], [-4.129, 2.474, 20.944], [-11.031, 5.134, 20.907], [-5.323, 5.096, 20.899], [-2.362, 4.947, 20.905], [-8.18, 5.098, 20.82], [-9.272, 7.686, 20.975], [-3.552, 7.544, 20.99], [-1.078, 2.663, 21.023], [-6.919, 2.777, 20.996], [-10.951, 9.888, 21.268], [-5.207, 9.778, 21.271]]}, "structure_relaxed_in_r2scan": {"lattice_angstrom": [[-1.923, 9.993, 0.0], [-11.539, 0.0, 0.0], [0.982, -3.38, 39.263]], "species": ["Au", "Zn", "Au", "Zn", "Au", "Au", "Au", "Au", "Au", "Au", "Au", "Zn", "Au", "Zn", "Au", "Au", "Zn", "Au", "Zn", "Au", "Au", "Au", "Au", "Au", "Zn", "Au", "Zn", "Au", "Au", "Au", "Si", "Si", "Si", "Si", "Si", "Si", "Si", "Si", "Si", "Si", "Si", "Si", "Si", "Si", "Si", "Si", "Si", "Si", "Si", "Si", "Si", "Si", "Si", "Si", "Si", "Si", "Si", "Si", "Si", "Si", "Si", "Si", "Si", "Si", "Si", "Si", "Si", "Si", "Si", "Si", "Si", "Si", "Si", "Si", "Si", "Si", "Si", "Si", "Si", "Si", "Si", "Si", "Si", "Si", "Si", "Si", "Si", "Si", "Si", "Si", "Si", "Si", "Si", "Si", "Si", "Si", "Si", "Si", "Si", "Si", "Si", "Si", "Si", "Si", "Si", "Si", "Si", "Si", "Si", "Si", "Si", "Si", "Si", "Si", "Si", "Si", "Si", "Si", "Si", "Si", "Si", "Si", "Si", "Si", "Si", "Si", "Si", "Si", "Si", "Si", "Si", "Si", "Si", "Si", "Si", "Si", "Si", "Si", "Si", "Si", "Si", "Si", "Si", "Si", "Si", "Si", "Si", "Si", "Si", "Si", "Si", "Si", "Si", "Si", "Si", "Si", "Si", "Si", "Si", "Si", "Si", "Si", "Si", "Si", "Si", "Si", "Si", "Si", "Si", "Si", "Si", "Si", "Si", "Si", "Au", "Au", "Au", "Au", "Au", "Au", "Au", "Zn", "Au", "Au", "Zn", "Zn", "Zn", "Zn", "Zn", "Au", "Au", "Au", "Au", "Au", "Au", "Au", "Zn", "Au", "Au", "Zn", "Zn", "Au", "Au", "Zn", "Au", "Au", "Au", "Au", "Zn", "Zn", "Au", "Au", "Au", "Au", "Au", "Au", "Au", "Au", "Zn", "Zn", "Au", "Au", "Au", "Au", "Zn", "Zn", "Au", "Au", "Au", "Au", "Au", "Au", "Au", "Au", "Zn", "Zn", "Au", "Au"], "cartesian_positions_angstrom": [[-0.765, 2.055, -16.361], [-4.877, 8.956, -16.252], [-6.386, 2.264, -16.243], [-10.653, 9.298, -16.172], [-2.444, 4.216, -16.162], [-9.401, 6.988, -16.095], [-8.216, 4.386, -16.057], [-12.251, 6.768, -16.095], [-2.008, 9.403, -16.077], [-7.895, 9.532, -16.082], [-6.514, 6.866, -16.01], [-11.06, 4.447, -15.844], [-3.617, 6.724, -15.911], [-5.086, 4.514, -15.796], [-9.445, 1.734, -15.695], [-3.536, 1.324, -15.579], [-2.036, 7.738, -13.943], [-3.931, 9.461, -13.842], [-7.98, 7.562, -13.842], [-7.342, 1.112, -13.765], [-11.437, 2.711, -13.771], [-6.538, 5.235, -13.737], [-1.41, 5.291, -13.766], [-10.676, 8.094, -13.74], [-2.446, 2.869, -13.705], [-9.663, 5.518, -13.726], [-8.694, 3.222, -13.595], [-4.99, 2.782, -13.631], [-6.756, 9.772, -13.514], [-10.487, 0.143, -13.524], [-3.85, 8.938, -11.485], [-5.827, 5.513, -11.467], [-7.656, 2.162, -11.445], [-3.884, 2.271, -11.417], [-11.498, 8.869, -11.463], [-1.9, 5.554, -11.448], [-11.525, 2.236, -11.4], [-7.654, 8.904, -11.402], [-9.622, 5.539, -11.332], [-3.871, 6.669, -10.77], [-13.445, 9.988, -10.643], [-3.821, 0.038, -10.61], [-1.924, 3.351, -10.606], [-5.795, 3.339, -10.578], [-7.683, 6.667, -10.606], [-9.606, 9.966, -10.61], [-9.591, 3.3, -10.591], [-11.557, 6.664, -10.592], [-3.86, 6.665, -8.348], [-13.456, 9.987, -8.264], [-5.76, 10.011, -8.24], [-1.936, 3.33, -8.244], [-5.78, 3.327, -8.224], [-9.61, 9.982, -8.246], [-7.692, 6.677, -8.243], [-9.604, 3.315, -8.231], [-11.548, 6.666, -8.239], [-3.856, 4.459, -7.476], [-1.945, 7.764, -7.479], [-5.758, 7.777, -7.478], [-11.54, 4.437, -7.471], [-1.911, 1.111, -7.461], [-7.694, 4.45, -7.456], [-5.77, 1.106, -7.455], [-9.612, 1.095, -7.458], [-9.62, 7.769, -7.455], [-7.693, 4.442, -5.104], [-9.616, 7.773, -5.104], [-9.616, 1.11, -5.104], [-3.846, 4.442, -5.104], [-5.77, 7.773, -5.104], [-5.77, 1.11, -5.104], [-11.539, 4.442, -5.104], [-1.923, 7.773, -5.104], [-1.923, 1.11, -5.104], [-5.77, 5.552, -4.318], [-7.693, 8.883, -4.318], [-7.693, 2.221, -4.318], [-1.923, 5.552, -4.318], [-3.846, 8.883, -4.318], [-3.846, 2.221, -4.318], [-9.616, 5.552, -4.318], [-11.539, 8.883, -4.318], [-11.539, 2.221, -4.318], [-5.77, 5.552, -1.963], [-7.693, 8.883, -1.963], [-7.693, 2.221, -1.963], [-1.923, 5.552, -1.963], [-3.846, 8.883, -1.963], [-3.846, 2.221, -1.963], [-9.616, 5.552, -1.963], [-11.539, 8.883, -1.963], [-11.539, 2.221, -1.963], [-3.846, 6.662, -1.178], [-5.77, 9.993, -1.178], [-5.77, 3.331, -1.178], [-11.539, 6.662, -1.178], [-1.923, 9.993, -1.178], [-1.923, 3.331, -1.178], [-7.693, 6.662, -1.178], [-9.616, 9.993, -1.178], [-9.616, 3.331, -1.178], [-3.846, 6.662, 1.178], [-5.77, 9.993, 1.178], [-5.77, 3.331, 1.178], [-11.539, 6.662, 1.178], [-1.923, 9.993, 1.178], [-1.923, 3.331, 1.178], [-7.693, 6.662, 1.178], [-9.616, 9.993, 1.178], [-9.616, 3.331, 1.178], [-1.923, 7.773, 1.963], [-1.923, 1.11, 1.963], [-3.846, 4.442, 1.963], [-9.616, 7.773, 1.963], [-9.616, 1.11, 1.963], [-11.539, 4.442, 1.963], [-5.77, 7.773, 1.963], [-5.77, 1.11, 1.963], [-7.693, 4.442, 1.963], [-1.923, 7.773, 4.318], [-1.923, 1.11, 4.318], [-3.846, 4.442, 4.318], [-9.616, 7.773, 4.318], [-9.616, 1.11, 4.318], [-11.539, 4.442, 4.318], [-5.77, 7.773, 4.318], [-5.77, 1.11, 4.318], [-7.693, 4.442, 4.318], [-11.539, 8.883, 5.104], [-11.539, 2.221, 5.104], [-1.923, 5.552, 5.104], [-7.693, 8.883, 5.104], [-7.693, 2.221, 5.104], [-9.616, 5.552, 5.104], [-3.846, 8.883, 5.104], [-3.846, 2.221, 5.104], [-5.77, 5.552, 5.104], [-7.696, 2.233, 7.45], [-11.551, 8.893, 7.453], [-9.616, 5.548, 7.451], [-7.7, 8.887, 7.462], [-3.843, 8.885, 7.463], [-5.771, 5.551, 7.482], [-3.836, 2.234, 7.482], [-1.922, 5.534, 7.475], [-11.553, 2.225, 7.482], [-11.536, 6.668, 8.207], [-7.707, 0.017, 8.218], [-3.847, 0.004, 8.233], [-3.834, 6.666, 8.252], [-7.708, 6.665, 8.255], [-9.62, 3.33, 8.245], [-5.775, 3.32, 8.272], [-13.468, 9.996, 8.274], [-1.92, 3.328, 8.352], [-11.525, 6.681, 10.551], [-5.788, 9.982, 10.589], [-7.71, 0.042, 10.574], [-3.833, 6.662, 10.616], [-7.71, 6.661, 10.622], [-9.603, 3.354, 10.603], [-5.79, 3.317, 10.647], [-13.458, 9.985, 10.65], [-1.91, 3.341, 10.783], [-5.775, 7.754, 11.376], [-1.883, 7.752, 11.413], [-9.648, 7.833, 11.386], [-5.781, 1.076, 11.43], [-3.899, 4.456, 11.451], [-11.469, 4.511, 11.437], [-7.699, 4.449, 11.464], [-9.628, 1.146, 11.439], [-1.944, 1.041, 11.481], [-10.244, 9.15, 13.452], [-10.768, 4.9, 13.711], [-12.586, 7.351, 13.681], [-4.726, 4.88, 13.676], [-6.101, 7.653, 13.729], [-2.542, 0.291, 13.795], [-5.549, 0.385, 13.757], [-8.905, 7.018, 13.818], [-7.756, 4.679, 13.87], [-9.858, 1.64, 13.834], [-0.899, 2.314, 13.753], [-3.55, 7.238, 14.064], [-1.944, 9.713, 14.106], [-7.324, 2.16, 13.976], [-3.921, 2.5, 14.164], [-2.002, 4.612, 14.397], [-5.855, 3.42, 15.845], [-10.568, 8.235, 16.104], [-11.47, 3.291, 15.96], [-7.676, 8.26, 15.958], [-9.338, 5.637, 16.096], [-4.774, 8.359, 16.173], [-4.222, 0.598, 16.127], [-3.797, 5.645, 16.338], [-1.863, 8.246, 16.321], [-9.866, 0.552, 16.284], [-6.495, 5.945, 16.096], [-7.018, 0.702, 16.316], [-1.205, 0.735, 16.466], [-12.09, 5.926, 16.221], [-8.698, 2.935, 16.307], [-2.942, 2.929, 16.603], [-10.905, 1.837, 18.352], [-5.157, 1.926, 18.244], [-9.167, 8.995, 18.407], [-3.539, 8.9, 18.503], [-1.003, 4.072, 18.47], [-6.912, 4.115, 18.39], [-2.167, 6.605, 18.548], [-7.948, 6.728, 18.445], [-10.786, 6.56, 18.493], [-5.118, 6.678, 18.58], [-11.878, 9.178, 18.636], [-6.312, 9.247, 18.588], [-9.619, 4.187, 18.591], [-3.874, 4.262, 18.712], [-8.056, 1.492, 18.87], [-2.371, 1.437, 19.005], [-0.363, 0.14, 20.482], [-6.152, 0.284, 20.608], [-12.271, 7.477, 20.726], [-6.581, 7.507, 20.766], [-9.821, 2.532, 20.852], [-4.175, 2.461, 20.913], [-11.07, 5.134, 20.903], [-5.355, 5.081, 20.852], [-2.407, 4.905, 20.853], [-8.208, 5.096, 20.775], [-9.314, 7.694, 20.963], [-3.538, 7.539, 20.972], [-1.047, 2.66, 20.966], [-6.93, 2.777, 20.955], [-10.994, 9.889, 21.238], [-5.225, 9.766, 21.26]]}}], "notes_on_the_results": {"notes": ["the search could add or remove atoms at the chemical potentials given, as if from a reservoir, and the interface energy includes what that gained; had the two crystals been their only source, with pure elements left over, the same cells would give 0.60 J/m², or less if those elements reacted in turn"]}, "run_times": ["structure search with the learned potential PET-MAD, 2 runs (235 to 238 atoms): 745 to 890 s each on 16 vCPUs (Intel Xeon).", "r²SCAN relaxation in our DFT code, 2 runs (235 to 238 atoms): 295 to 566 s each on 16 vCPUs (AMD EPYC).", "r²SCAN single point in our DFT code (235 atoms): 247 s on 60 vCPUs (AMD EPYC).", "r²SCAN single point in our DFT code (238 atoms): 281 s on 60 vCPUs (AMD EPYC)."]}